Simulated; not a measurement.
{"formula": "LiYCu2P2", "space_group": "P-3m1", "property": "optical response and colour of a metal", "method": {"name": "r²SCAN", "program": "dft", "known_error": "In our tests on 21 metals, its reflectance near 633 nm missed the measured one by 4 percentage points in the median, but by 19 to 28 in copper, TiN and AuAl₂, and in an earlier test by 38 in VN."}, "notes": ["The spectrum is that of independent particles, without local fields or spin–orbit coupling. The free electrons' damping isn't calculated, but taken as 0.1 eV. The transitions between bands are smeared by 0.1 eV, and their lifetimes, which would smooth peaks and dips, are left out.", "A reflectance is a flat surface's at normal incidence, and the colour is that of its mirror reflection in daylight. They and ε are means over polarisations. The film is free-standing and has that mean ε, and the sunlight is AM1.5G. The sphere is far smaller than the wavelength, and a value for a range is a mean over photon energy.", "r²SCAN puts the filled d bands of Cu too high, so any transitions from them begin too low, in a true metal by some tenths of an eV.", "The lowest plasmon is taken as the first energy at which ε₁ rises through zero with an ε₂ under 2, or under 5 if that zero is sharp. The strongest peak of energy loss can lie far higher. Over 8 eV ε₁ often grazes zero, so the plasmon can be many eV wide, and another zero could have counted. Its energy hasn't been tested against measurement."], "values": {"unscreened_plasma_energy_of_free_electrons_eV": 1.83, "least_unscreened_plasma_energy_over_polarisations_eV": 1.78, "polarisation_of_plasmon_and_onset": "none, as they are those of the mean ε", "lowest_plasmon_eV": 16.88, "interband_onset_eV": null, "reflectance_percent": {"450 nm": 42, "550 nm": 41, "633 nm": 44, "650 nm": 45}, "permittivity_at_633_nm": {"ε1": 8.9, "ε2": 15}, "interband_ε2": {"0.5 eV": 1.3, "0.75 eV": 6.5, "1 eV": 10, "1.25 eV": 15, "1.5 eV": 16, "2 eV": 15, "3 eV": 13, "5 eV": 9.1}, "colour_CIELAB": {"L*": 71, "a*": 2, "b*": 0, "C*": 2}, "sunlight_absorbed_by_an_opaque_piece_percent": 56, "daylight_through_a_10_nm_film_percent": 31, "width_of_hyperbolic_range_eV": 0.0, "absorption_of_a_small_sphere_in_water_um2_per_um3": {"400 to 700 nm": 12, "700 to 1350 nm": 3.3}, "mean_interband_ε2_from_800_to_2500_nm": 10}, "structure": {"cell": {"a": 3.964, "c": 6.599}, "sites": [["Li", "1a", 0, 0, 0], ["Y", "1b", 0, 0, 0.5], ["Cu", "2d", "1/3", "2/3", 0.1689], ["P", "2d", "1/3", "2/3", 0.7634]], "relaxed_in": "r²SCAN", "starting_structure": "a calculated one from the Materials Project"}, "ground_state": {"method": "r²SCAN", "program": "dft", "energy_above_hull_meV_per_atom": 0, "magnetic_order": "none"}, "notes_on_the_results": {"notes": ["The free electrons' plasma energy is 1.83 eV (1.8 across c and 1.9 along c). The mean ε₁ first rises through zero at 0.40 eV, but with an ε₂ of 7.0 that is too damped to count as a plasmon. The lowest zero that is sharp, or has little loss, is the plasmon at 16.88 eV.", "Up to 8 eV, the mean ε₂ of the transitions between bands has local peaks of 17 at 1.6 eV and 8.6 at 7.2 eV. It is already over 1 at 0.3 eV, the lowest energy that is looked at, so no onset is given. A clear window, in which it stays under 1 just above the plasmon, is looked for only where the plasmon lies under 5 eV.", "At 633 nm, depending on the polarisation, it reflects 45% across c and 42% along c, a contrast of 3 points.", "The absorption of a small sphere of it in water has no strong, clear peak between 0.5 and 5 eV, but rises to 47 μm² per μm³ by 5 eV. The sphere's plasmon needs ε₁ near −3.5 and a small ε₂.", "From 5.74 eV to 6.21 eV, ε₁ is negative for one polarisation and positive for another, and that is the widest of several such stretches. But to count as hyperbolic it has to be larger in size than ε₂ in both, and no such range is 0.05 eV wide. Within that stretch it comes nearest at 5.84 eV, where ε is −0.31 + 8.2i across c and 0.17 + 6.5i along c."]}, "run_times": {"this_property": ["r²SCAN single point with independent-particle optics (6 atoms, 847 k-points, 33 empty bands): 14 min on 4 vCPUs (AMD EPYC)."]}}